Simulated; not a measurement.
{"formula": "LuFe2O4", "space_group": "R-3m", "property": "relaxed structure and ground state", "method": {"name": "r²SCAN+D3", "program": "dft", "in_general": "The crystal is relaxed with density functional theory in a plane-wave PAW code, using r²SCAN+D3, with spin. That is r²SCAN, a meta-GGA functional, with the D3(BJ) correction for dispersion forces. DFT starts from a learned potential's guess (PET-MAD or PET-OMat) where that lies near the starting structure, and from the starting structure too where the guess goes far. A few collinear magnetic orders are tried wherever a moment survives, and the relaxation keeps the starting symmetry unless such an order lowers it. All this is at 0 K, for perfectly ordered crystals, without zero-point energy, spin–orbit coupling or a Hubbard U. D3 adds an attraction between pairs of atoms, whose strength goes by their elements and their numbers of neighbours. It is used with Becke–Johnson damping and without its three-body term. D4 has one, but its pair terms differ too, since they depend on charges and have other fitted numbers. In the binding between layers, chains or molecules, that difference outweighed the triples in about half of 38 crystals that we compared. For some elements the pairs' strength can change abruptly with the number of neighbours, which put steps of up to 75 meV per atom in the energies of their measured crystals as we scaled the cells. Such steps turned up with Cr, Mn, Fe, Co, Ni, Ge, Mo, Tc, Ru, Pd, In, Sn, W, Re, Tl and Pb, though seldom with some of them."}, "notes": ["The dispersion term of r²SCAN+D3 can change abruptly with an atom's number of neighbours. As we scaled measured crystals' cells, this put steps of up to 43 meV per atom in the energies of some with Fe. We didn't check this crystal or its elements' references for such a step. One could make its cell and energy wrong."], "caution": "Some of these results are doubtful; see the notes after them.", "structure": {"cell": {"a": 3.412, "c": 24.901}, "sites": [["Lu", "3a", 0, 0, 0], ["Fe", "6c", 0, 0, 0.2127], ["O", "6c", 0, 0, 0.1272], ["O", "6c", 0, 0, 0.2916]], "relaxed_in": "r²SCAN+D3", "starting_structure": "a calculated one from the Materials Project", "before_relaxation": {"space_group": "R-3m", "cell": {"a": 3.471, "c": 25.368}, "sites": [["Lu", "3a", 0, 0, 0], ["Fe", "6c", 0, 0, 0.2143], ["O", "6c", 0, 0, 0.1284], ["O", "6c", 0, 0, 0.293]]}}, "values": {"volume_Å3_per_atom": 11.95, "density_g_per_cm3": 6.96, "formation_energy_eV_per_atom": -2.373, "band_gap_eV": 0.47, "least_direct_gap_eV": 0.47, "magnetic_order": "antiferromagnetic", "net_spin_moment_μB_per_formula_unit": 0.0, "largest_atomic_spin_moment_μB": 3.54}, "notes_on_the_results": {"notes": ["Relaxed LuFe₂O₄: space group R-3m, 7 atoms in the primitive cell, 11.95 Å³ per atom, 6.96 g/cm³", "Neighbours: Lu has 6 O at 2.23 Å [LuO₆ octahedron, angles 80 to 100°]. Fe has 5 O (1 at 1.96, 3 at 1.98 and 1 at 2.13 Å) [FeO₅ trigonal bipyramid]. O1 has 4 Fe (3 at 1.98 and 1 at 2.13 Å). O2 has 1 Fe at 1.96 Å and 3 Lu at 2.23 Å. The shortest Fe–Fe distance is 3.02 Å, Lu–Lu 3.41 Å and Lu–Fe 3.59 Å.", "Formation energy: −2.373 eV per atom, from hcp Lu (space group P6_3/mmc, ferromagnetic in r²SCAN+D3, unlike the real metal; the moments lower it by about 25 meV per atom), ferromagnetic bcc Fe (space group Im-3m) and O₂ molecules.", "D3's coefficients for Fe aren't steady in this crystal. As its lengths go from 85% to 102%, their change moves D3's energy by 24 meV per atom, by the program s-dftd3. In our tests of HSE06+D3, crystals in which it moved by over 8 meV per atom typically came out 2% larger in volume than in r²SCAN+rVV10, and others 3% smaller. So this cell and its energy may be false.", "Magnetism: undecided, since the states that were compared may fill their orbitals differently. The results here are for the one that ends lowest, which is antiferromagnetic, with no net moment. Spins are opposed in 1/3 of the Fe–Fe pairs at 3.02 Å and in 2/3 at 3.41 Å. The moments within atomic spheres, whose radii are about 0.4 of each atom's shortest bond and so grow with it, are Fe ±3.54, O1 ±0.14, O2 ±0.09 μB.", "This is the lowest state found from 11 collinear starts. On the structure relaxed from parallel spins, rougher runs with fewer k-points give the states these energies in meV per Fe, by the share of Fe–Fe pairs that are opposed: this order (1/3 at 3.03 Å, 2/3 at 4.58 Å and 2/3 at 6.29 Å), −60; 1/3 at 3.03 Å, 2/3 at 4.58 Å and 1/3 at 6.29 Å, −59; 1/3 at 3.03 Å, all at 4.58 Å and 1/3 at 6.29 Å, −56; 1/3 at 3.03 Å, all at 4.58 Å and 2/3 at 6.29 Å, −55; parallel, 0; all at 3.03 Å, all at 4.58 Å and all at 6.29 Å, +59. With each relaxed and with the full k-points, this state lies 76 meV per Fe below parallel spins. The list leaves out further states, from −23 up. In the list, the states at −56, −55, 0 and +59 are metals.", "This order drops a symmetry axis through the Fe ions, whose partly filled d level can then take a filling of its orbitals that parallel spins may have missed. So its difference from parallel spins may not be a coupling of the spins and isn't counted as one, and the order is in doubt.", "This order strains the crystal by up to 0.9% and shifts atoms by up to 0.09 Å, which is averaged out in the structure above.", "Band gap (r²SCAN+D3): 0.47 eV, direct. That is in the zone of the magnetic cell, which is 4 times as large as the crystal's primitive cell and folds its bands."], "on_the_method": {"caveats": ["This order drops a symmetry axis through the Fe ions, whose partly filled d level can then take a filling of its orbitals that parallel spins may have missed. So its difference from parallel spins may not be a coupling of the spins and isn't counted as one, and the order is in doubt.", "D3's coefficients for Fe aren't steady in this crystal. As its lengths go from 85% to 102%, their change moves D3's energy by 24 meV per atom, by the program s-dftd3. In our tests of HSE06+D3, crystals in which it moved by over 8 meV per atom typically came out 2% larger in volume than in r²SCAN+rVV10, and others 3% smaller. So this cell and its energy may be false.", "D3's coefficients change steeply with this crystal's size, which may have given it a false cell, energy, modulus or magnetic order."]}}, "run_times": {"this_calculation": ["r²SCAN+D3 single point, 8 runs: from 5 s (7 atoms, 121 k-points, spin-polarised) to 23 s (7 atoms, 1,058 k-points, spin-polarised) on 4 vCPUs, summing to 82 s.", "r²SCAN+D3 single point, 10 runs (spin-polarised): from 5 s (14 atoms, 196 k-points, light settings) to 38 s (28 atoms, 392 k-points) on 16 vCPUs, summing to 2.2 min.", "r²SCAN+D3 relaxation, 4 runs (spin-polarised): from 6 s (7 atoms, 578 k-points, 6 steps) to 35 s (28 atoms, 60 k-points, 6 steps) on 16 vCPUs, summing to 85 s.", "r²SCAN+D3 single point, 2 runs (spin-polarised, light settings): 38 s (7 atoms, 338 k-points) and 55 s (14 atoms, 169 k-points) on 4 vCPUs.", "r²SCAN+D3 single point with band energies, 3 runs (28 atoms, 392 k-points, spin-polarised): from 39 s (bands at 34 k-points) to 79 s (bands at 60 k-points) on 16 vCPUs (AMD EPYC), summing to 2.9 min.", "s-dftd3, D3 dispersion energies at several volumes (7 atoms): 1 s on 4 vCPUs (Intel Xeon).", "Together these used 2.0 vCPU-hours."]}}